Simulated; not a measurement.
{"formula": "C4H13N3NiO6V2", "space_group": "P-1", "property": "effective masses", "method": {"name": "r²SCAN+rVV10 without spin–orbit coupling or phonons, as the bare bands' conductivity masses, averaged over each edge's carriers at 300 K", "program": "The DFT code and BoltzTraP2 26.3.1", "known_error": "We have no test on magnets or on bands as narrow as its electrons' and holes', whose masses depend strongly on the functional, and whose real carriers often hop as small polarons."}, "notes": ["A carrier's mass is the harmonic mean over directions.", "The distance to the next band is the least at one k-point, among the states within 0.1 eV of the edge.", "A density-of-states mass is that of one band with both spins which would hold as many carriers.", "The moments are held in their order, which a real crystal may have lost at 300 K. Another order, even of nearly the same energy, can halve or double a heavy mass.", "Values are capped at 50 mₑ. A heavier mass is only rough, and the interpolation's noise can make it far too light.", "Coordinates of k are in the reciprocal axes of the conventional cell.", "The remaining notes are on the crystal's structure and ground state.", "Without a U, the gap in r²SCAN+rVV10 of a compound with moments on an open d shell can be several times too narrow.", "r²SCAN+rVV10 can choose the wrong magnetic order, or give one to a crystal that really has none."], "caution": "Some of these results are doubtful; see the notes after them.", "structure": {"cell": {"a": 7.232, "b": 7.983, "c": 10.089, "alpha": 102.55, "beta": 102.94, "gamma": 98.07}, "sites": [["N", "2i", 0.1031, 0.1475, 0.3536], ["N", "2i", 0.195, 0.4054, 0.2188], ["N", "2i", 0.332, 0.0484, 0.1804], ["H", "2i", -0.0154, 0.0634, 0.3561], ["H", "2i", 0.0501, 0.6545, 0.6088], ["H", "2i", 0.097, 0.4687, 0.1716], ["H", "2i", 0.1455, 0.3557, 0.5377], ["H", "2i", 0.2138, 0.8407, 0.2495], ["H", "2i", 0.2132, 0.5894, 0.4134], ["H", "2i", 0.2579, 0.0212, 0.4945], ["H", "2i", 0.3225, 0.4401, 0.1955], ["H", "2i", 0.3423, 0.9656, 0.0913], ["H", "2i", 0.3821, 0.4507, 0.4167], ["H", "2i", 0.3982, 0.1958, 0.4585], ["H", "2i", 0.4641, 0.919, 0.3301], ["H", "2i", 0.4489, 0.1493, 0.2131], ["Ni", "2i", 0.0779, 0.1382, 0.1443], ["V", "2i", 0.223, 0.2433, 0.8743], ["V", "2i", 0.3216, 0.6511, 0.8912], ["C", "2i", 0.0996, 0.3291, 0.4228], ["C", "2i", 0.2311, 0.4552, 0.3738], ["C", "2i", 0.2783, 0.0832, 0.411], ["C", "2i", 0.3271, 0.9588, 0.2927], ["O", "2i", 0.0709, 0.1196, 0.9367], ["O", "2i", 0.1884, 0.8024, 0.8815], ["O", "2i", 0.1744, 0.4607, 0.9093], ["O", "2i", 0.1841, 0.1617, 0.7069], ["O", "2i", 0.3937, 0.6015, 0.748], ["O", "2i", 0.4724, 0.2613, 0.9593]], "relaxed_in": "r²SCAN+rVV10", "starting_structure": "a measured one from the Crystallography Open Database"}, "values": {"electron_mass_mₑ": 15, "electron_masses_by_direction_mₑ": {"at 12° from b": 6.3, "at 4° from a": 30, "normal to the ab plane": "over 50"}, "electron_mass_within_layers_mₑ": 10, "electron_density_of_states_mass_mₑ": 10, "effective_density_of_conduction_states_at_300_K_per_cm3": 7.9e+20, "conduction_bottom_at": "zone-boundary point k = (−0.5, 0.5, 0.5)", "distance_to_the_next_conduction_band_of_its_spin_eV": 0.0, "distance_to_the_conduction_bottom_of_the_other_spin_eV": 0.02, "hole_mass_mₑ": 22, "hole_masses_by_direction_mₑ": {"at 14° from [101]": 12, "at 19° from the normal to the ac plane": 30, "at 24° from a": "over 50"}, "hole_mass_within_layers_mₑ": 28, "hole_density_of_states_mass_mₑ": 7.8, "effective_density_of_valence_states_at_300_K_per_cm3": 5.5e+20, "valence_top_at": "zone-boundary point k = (−0.5, 0.5, 0.5)", "distance_to_the_next_valence_band_of_its_spin_eV": 0.03, "distance_to_the_valence_top_of_the_other_spin_eV": 0.52}, "ground_state": {"method": "r²SCAN+rVV10", "program": "dft", "energy_above_hull_meV_per_atom": 78, "magnetic_order": "ferromagnetic", "kind_of_order_is_decided_in_this_method": false}, "notes_on_the_results": {"notes": ["Electrons, whose edge lies at the zone-boundary point k = (−0.5, 0.5, 0.5): 6.28 mₑ at 12° from b, 30.5 at 4° from a and 180 normal to the ab plane, with a harmonic mean of 15.2. Within the layers the mass runs from 6.28 mₑ at 12° from b to 30.5 at 4° from a, with a harmonic mean of 10.4. Their density-of-states mass, that of one band with both spins which would hold as many carriers as all their valleys do, is 9.99 mₑ. At the edge's own wavevector, the next band of its spin lies 0.08 eV higher. Among the states within 0.1 eV of the edge, that vertical distance falls to zero. The other spin's edge lies about 0.02 eV higher.", "Holes, whose edge lies at the zone-boundary point k = (−0.5, 0.5, 0.5): 12.3 mₑ at 14° from [101], 30.4 at 19° from the normal to the ac plane and 51 at 24° from a, with a harmonic mean of 22.4. Within the layers the mass runs from 20.3 mₑ at 15° from [1−10] to 46.6 at 21° from [110], with a harmonic mean of 28.3. Their density-of-states mass, that of one band with both spins which would hold as many carriers as all their valleys do, is 7.83 mₑ. At the edge's own wavevector, the next band of its spin lies 0.17 eV lower. Among the states within 0.1 eV of the edge, that vertical distance falls to about 0.03 eV. The other spin's edge lies about 0.52 eV lower.", "The gap of these bands, 1.59 eV, is well under HSE06's, 2.98, but HSE06 can overstate the gaps of such compounds, so either may be the nearer.", "The remaining notes are on the crystal's structure and ground state.", "The magnetic order is undecided, since the lowest states are too close to rank with confidence."]}, "run_times": {"this_property": ["r²SCAN+rVV10 single point with band energies, 5 runs (58 atoms, 80 k-points, spin-polarised): from 58 s (bands at 7 k-points) to 2.6 min (bands at 320 k-points) on 16 vCPUs (AMD EPYC), summing to 9.8 min.", "BoltzTraP2, band interpolation and Boltzmann transport (58 atoms, 12 bands, 323 irreducible k-points): 7 s on 4 vCPUs (AMD EPYC).", "Together these used 2.6 vCPU-hours."]}}